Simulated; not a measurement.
{"formula": "Ca5TiSn4(BO3)10", "space_group": "P-1", "property": "orbital make-up of the electronic states", "method": {"name": "r²SCAN, with Löwdin's projections of the states", "program": "our DFT code", "known_error": "In our tests on 61 crystals, our DFT code and VASP agreed within 0.05 eV on a centre and 1 point on a share nine times in ten, but another choice of orbitals often changes a share by 10 to 60% of itself, and typically moves a centre by 0.1 eV, or by 0.3 for an early metal's d and 0.7 for a metal's p."}, "notes": ["Our DFT code projects the states on free atoms' orbitals, made orthogonal by Löwdin's method, and our own script averages over energy, so counts and shares are approximate.", "A shell's centre is the mean energy of the middle 80% of its filled states, over all its element's atoms, and its marks are the means around their 10% and 90% points. Its count includes its share of the bonds, so a formally empty shell has one too.", "What a shell has below the lowest energy that is counted, as in the 2s bands of N, O and F, is left out, so its count can be short.", "Energies are from the valence-band top, and states are counted down to −12 eV, or −17 for Sn 5s. A shell may have gaps between its marks, so its centre is a mean and needn't be a level. Weight in a distant band can pull a mark far out, and the centre too.", "The shares of the highest filled and the lowest empty state are means over any states that are degenerate with them. Those within 0.3 eV can differ, since a flatter band nearby can outweigh that state.", "The rest of the states lies in shells that aren't named, such as most elements' outer s, or in no orbital, as between the atoms. Most metals' empty p shells aren't projected on, so their neighbours' counts and shares take in part of that weight.", "The empty d shell of Ca is projected on for the shares, and not for the counts.", "The d shell of Ca is wide enough to take in part of the neighbours' states, so its weight in the filled states can be too high.", "These states are calculated without spin–orbit coupling, which would split Sn 5p.", "The remaining notes are on the crystal's structure and ground state.", "In a wide-gap oxide of Ti, V, Nb, Ta, Mo or W, the gap in r²SCAN is typically 0 to 15% below the measured edge of absorption, by our tests."], "values": {"filled_shells": {"Ti 3d": {"electrons_per_atom": 1.9, "centre_eV": -3.28, "lower_mark_eV": -5.7, "upper_mark_eV": -0.8}, "Sn 5s": {"electrons_per_atom": 0.6, "centre_eV": -7.1, "lower_mark_eV": -7.8, "upper_mark_eV": -3.2}, "Sn 5p": {"electrons_per_atom": 0.9, "centre_eV": -4.62, "lower_mark_eV": -6.2, "upper_mark_eV": -1.7}, "B 2p": {"electrons_per_atom": 1.0, "centre_eV": -4.18, "lower_mark_eV": -5.6, "upper_mark_eV": -2.3}, "O 2p": {"electrons_per_atom": 5.0, "centre_eV": -2.52, "lower_mark_eV": -5.7, "upper_mark_eV": -0.4}}, "shares_within_0.3_eV_of_the_valence_band_top_percent": {"O 2p": 96, "Ca 3d": 1, "B 2p": 1, "the rest": 2}, "shares_within_0.3_eV_of_the_conduction_band_bottom_percent": {"Ti 3d": 83, "O 2p": 12, "B 2p": 2, "Ca 3d": 1, "the rest": 2}, "shares_of_the_highest_filled_state_percent": {"O 2p": 97, "the rest": 2}, "shares_of_the_lowest_empty_state_percent": {"Ti 3d": 85, "O 2p": 9, "B 2p": 4, "Ca 3d": 1, "the rest": 2}}, "structure": {"cell": {"a": 4.857, "b": 6.029, "c": 18.91, "alpha": 96.89, "beta": 97.36, "gamma": 90.03}, "sites": [["Ca", "1a", 0, 0, 0], ["Ca", "2i", 0.2019, 0.8021, 0.4006], ["Ca", "2i", 0.4033, 0.6017, 0.8044], ["Ti", "1e", 0.5, 0.5, 0], ["Sn", "2i", 0.1039, 0.9011, 0.1995], ["Sn", "2i", 0.3016, 0.6986, 0.6014], ["B", "2i", 0.0437, 0.4754, 0.0936], ["B", "2i", 0.1499, 0.3299, 0.3028], ["B", "2i", 0.247, 0.2733, 0.4955], ["B", "2i", 0.3483, 0.1271, 0.7051], ["B", "2i", 0.4464, 0.076, 0.8976], ["O", "2i", 0.0333, 0.414, 0.8442], ["O", "2i", 0.0569, 0.1623, 0.443], ["O", "2i", 0.0681, 0.1418, 0.7092], ["O", "2i", 0.1303, 0.6539, 0.693], ["O", "2i", 0.1578, 0.633, 0.9565], ["O", "2i", 0.1601, 0.3848, 0.5564], ["O", "2i", 0.242, 0.2165, 0.2429], ["O", "2i", 0.2537, 0.9625, 0.8462], ["O", "2i", 0.2755, 0.9493, 0.1083], ["O", "2i", 0.3201, 0.4578, 0.0848], ["O", "2i", 0.3374, 0.4409, 0.356], ["O", "2i", 0.366, 0.1983, 0.9574], ["O", "2i", 0.4406, 0.0143, 0.6452], ["O", "2i", 0.4653, 0.7611, 0.2416], ["O", "2i", 0.474, 0.7444, 0.5099]], "relaxed_in": "r²SCAN", "starting_structure": "a calculated one from the Materials Project"}, "ground_state": {"method": "r²SCAN", "program": "our DFT code", "energy_above_hull_meV_per_atom": 3, "magnetic_order": "none"}, "run_times": {"this_property": ["Our DFT code, r²SCAN single point with density of states, 2 runs (50 atoms, 75 k-points, 360-point k-mesh for the density of states): 3.4 to 3.7 min each on 16 vCPUs (AMD EPYC).", "Of these, the runs added for the analysis of the shells (methods run: r²SCAN) used 55 vCPU-minutes.", "Of these, the runs added for the analysis of the band edges (methods run: r²SCAN) used 59 vCPU-minutes.", "A calculation may also rest on runs that weren't added for it."]}}